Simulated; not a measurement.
{"film": "amorphous InGaZnO₄", "guest": "Cr", "method": "Plane-wave PAW DFT in our DFT code, at Γ, in fixed periodic cells with one added atom of the guest. Many starts were proposed by a learned potential, and r²SCAN found every structure here, with a cutoff of 330 eV, coarse grids and a held total spin. Energies are single points at those structures, with a free spin and the program's search for lower electronic states, in r²SCAN, r²SCAN+rVV10 and PBEsol at 570 eV, and in HSE06 and DD-PBE0 at 510 eV. (The cutoffs are smooth, and the program's warnings quote their upper ends, 10% higher.) Another method may prefer another site, spin or path than r²SCAN's. DD-PBE0 is PBE0 with 1/ε∞ of exact exchange, here 0.25. A full shell with a wide gap was tested for a magnetic state only in r²SCAN. There is no spin–orbit coupling, and no thermal or zero-point term. A cell's highest filled and lowest empty Kohn–Sham levels are given where they lie at the guest, shifted for its images, which can put them outside the gap.", "cells": "The film is modelled by 6 periodic cells, with no surface, which were chosen from 8 for a low energy and a wide gap. First the learned potential PET-MAD-S 1.6 quenched them from the melt at a median rate of about 60 K/ps, with springs to keep hot anions from pairing. r²SCAN, in an earlier build of our DFT code, then aged each by keeping whichever of over 100 local disturbances lowered it, and r²SCAN+rVV10 relaxed it to zero stress. This record uses 3 of them.", "check_against_measurements": "We found no measured energy of solution or charge level to check these against. Ten ions' bonds in silica, two silicate glasses and As₂Se₃ were a mean of 3.7% from those in X-ray absorption, and mostly too long, which missed our mark of 3%. The measured ions have compensating charges nearby, which these lack, and six are in a glass of another composition.", "known_errors": "Cells scatter by a median 0.14 eV, and in 10 trials another seed's first search moved the stablest energy by a mean of 0.15 eV (each about 6% of a typical one), and at worst by 0.65 eV. In cells four times as large, 9 energies at charge +1 moved by a mean of 0.02 eV (about 1%), 16 at +2 by 0.10 eV (2%), and 10 at higher charges by 0.25 eV (5%), and at worst by 0.53 eV. About a tenth of charged sites have a potential that is centred away from the guest, and can be further off. VASP's r²SCAN, at the same structures, differed from 21 energies of solution by a mean of 0.04 eV (1.5%). A search twice as hard found a site over 0.1 eV lower for 16 of 81 charges, and ended that much higher for 3. Real films have rarer and deeper sites, and other defects, than a few small cells do, and their density may differ.", "film_alone": {"atoms_in_a_cell": {"Ga": 15, "In": 15, "O": 60, "Zn": 15}, "density_g_per_cm3": 6.12, "r²SCAN_permittivity_at_Γ_as_a_median_of_three_cells": {"static": 12.6, "optical": 3.97}, "gap_at_Γ_eV": {"r²SCAN": 1.51, "r²SCAN+rVV10": 1.47, "PBEsol": 0.96, "HSE06": 2.66, "DD-PBE0": 3.38}}, "definitions": "An energy of solution is that of moving one atom from its own crystal (antiferromagnetic bcc Cr, relaxed in each semilocal method on a dense mesh), or from the vacuum, to the lowest site found in a cell. Any electrons go to or from the middle of that method's gap. A real contact sets another Fermi level, and each eV higher adds the charge × 1 eV, so a negative energy needn't mean that the metal dissolves. A charge is the whole cell's, and needn't be the guest's oxidation state. Its images are corrected by Kumagai and Oba's scheme. Charges from 0 to +4 were tried. A learned potential relaxed over 100 starts in a cell, in its voids and its bonds, and at each charge r²SCAN relaxed the lowest few and some others. In cell 1 r²SCAN also started from low sites found there for Co, Au and Ir. In cell 2 r²SCAN also started from low sites found there for Ni, Fe and Rh. In cell 3 r²SCAN also started from low sites found there for Mn, Rh and Sc. The guest replaces no atom, so a slow reaction with the film could end lower. A charge has values only if r²SCAN leaves no loose electron, hole or spin in the film in at least half of the cells, though the film's own bonds may take up or give a pair of electrons. A level under 0 or over the gap lies in a band. Two of the film's atoms count as bonded up to 0.33 Å over their covalent radii's sum, unless both are Si, Ge, B or P and they share two or more N, O or C neighbours. A bond is listed as broken or made only if their distance also changes by over 0.5 Å, and a metal's contacts with metals, Si or Ge aren't listed.", "references'_moments_μB": {"the_free_atom": 6.0, "an_atom_of_its_crystal": {"r²SCAN": 2.4, "r²SCAN+rVV10": 2.4, "PBEsol": 0.0}}, "methods_agree_on": {"the_sign_from_its_crystal": true, "the_sign_from_the_free_atom": true}, "doubts": ["Some of these results are doubtful; see the notes after them."], "notes_on_the_results": {"doubts": ["At charge +3 in cell 2, in r²SCAN, r²SCAN+rVV10, PBEsol, HSE06 and DD-PBE0, an electron lies in the film, away from the guest.", "At charge +3 in cell 2, the state in r²SCAN, r²SCAN+rVV10, PBEsol, HSE06 and DD-PBE0 has a moment of about 1 μB, but the structure was found with 3.", "At charge +3 in cell 2, the program questions the state or energy in PBEsol (changed_orbitals).", "At charge +3 in cell 2, the program questions the state or energy in HSE06 and DD-PBE0 (gap_may_close).", "At charge +3, the cells' sites rank quite differently in PBEsol, HSE06 and DD-PBE0 than in r²SCAN, so the mean there is probably too high, and its levels unsure.", "At charge +4 in cell 2, the program questions the state or energy in PBEsol (changed_orbitals)."]}, "run_times": ["the guest's starting places, by geometry alone, 3 runs: 4 s each on 4 vCPUs (AMD EPYC 9755).", "relaxations with a learned potential, and not DFT, 30 runs (106 atoms): 5 to 28 s each on one shared H100.", "relaxations at each charge, in r²SCAN at the searches' cutoff, in our DFT code, 3 runs (106 atoms): 178 to 206 s each on one H100.", "relaxations at each charge, in r²SCAN at the searches' cutoff, in our DFT code, 10 runs (106 atoms): 151 to 1,283 s each on 4 vCPUs (AMD EPYC 9755).", "relaxations of the film with the guest taken out, in r²SCAN at the searches' cutoff, in our DFT code, 9 runs (105 atoms): 253 to 693 s each on 4 vCPUs (AMD EPYC 9755).", "single points in r²SCAN, with the search for lower states, in our DFT code, 9 runs (105 atoms): 47 to 345 s each on 8 vCPUs (AMD EPYC 9755).", "single points in r²SCAN, then r²SCAN+rVV10, then PBEsol, with the search for lower states, in our DFT code, 9 runs (105 to 106 atoms): 70 to 419 s each on 8 vCPUs (AMD EPYC, AMD EPYC 9755, Intel Xeon).", "single points in HSE06, then DD-PBE0, with the search for lower states, in our DFT code, 3 runs (105 atoms): 19 to 26 s each on one H200.", "single points in HSE06, then DD-PBE0, with the search for lower states, in our DFT code, 6 runs (106 atoms): 28 to 41 s each on one H100.", "the free atom in r²SCAN, in our DFT code (1 atoms): 26 s on 8 vCPUs (AMD EPYC).", "the free atom in r²SCAN+rVV10, in our DFT code (1 atoms): 35 s on 8 vCPUs (AMD EPYC).", "the free atom in PBEsol, in our DFT code (1 atoms): 19 s on 8 vCPUs (AMD EPYC).", "the free atom in HSE06, in our DFT code (1 atoms): 29 s on 8 vCPUs (AMD EPYC).", "the free atom in DD-PBE0, in our DFT code (1 atoms): 43 s on 8 vCPUs (AMD EPYC 9755).", "the guest's own crystal, relaxed in r²SCAN, in our DFT code (2 atoms): 11 s on 8 vCPUs (AMD EPYC).", "the guest's own crystal, relaxed in r²SCAN+rVV10, in our DFT code (2 atoms): 11 s on 8 vCPUs (AMD EPYC).", "the guest's own crystal, relaxed in PBEsol, in our DFT code (2 atoms): 16 s on 8 vCPUs (AMD EPYC)."]}